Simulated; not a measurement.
{"material": "Sr₀.₅Pb₀.₅ZrO₃/CaZrO₃ on PbSnO₃(001)", "family": "junctions of perovskite oxides", "design": {"substrate": "PbSnO3", "face": "001", "first": "Sr0.5Pb0.5ZrO3", "second": "CaZrO3"}, "junction": "Sr₀.₅Pb₀.₅ZrO₃/CaZrO₃ on PbSnO₃(001)", "structure": "perovskite", "substrate": "PbSnO₃", "face": "(001)", "method": {"program": "dft", "version": "0.2.0 for most permittivities and relaxations of superlattices", "settings": "PAW at 520 eV. Each layer is relaxed in r²SCAN as a strained bulk crystal. Its band edges are those of a dielectric-dependent hybrid, which is PBE0 with its share of exact exchange set once to the inverse of the layer's electronic permittivity in r²SCAN. r²SCAN adds the shifts from a finer k-mesh and from spin–orbit coupling. The potentials at the atoms of an r²SCAN superlattice line up the two layers, whose middles are held while the interfaces relax, and the barriers are the mean of its two interfaces'."}, "check_against_measurements": {"summary": "The barrier for holes was compared with five measured junctions (Schafranek et al., 2011; Treske et al., 2015; Baniecki et al., 2017; Kim et al., 2019; Hoffmann et al., 2026), which are too few for a verdict. Two of the five are photoemission values that their authors think 0.3 and 0.4 eV too small, and two more junctions were left out since laboratories disagree. Its mean error was 0.58 eV in a value, more than the measured values' mean size of 0.34 eV, and 0.43 eV in a change between two junctions, which beats predicting no change (0.73 eV) only through one of the five. Two barriers calculated as 1.1 eV were measured as 0.16 and 0.30 eV, and one calculated as −0.54 eV as 0.15 eV. HSE06, which hadn't been chosen beforehand, did better on the same five, with 0.37 eV in a value and 0.16 eV in a change. The barrier for electrons did worse than predicting no change, with a mean error of 1.2 eV on six junctions, whose values were derived from valence offsets and gaps, or from tunnelling fits that their authors call underestimates (Kim et al., 2017 and 2019; Cho et al., 2021). Alloys and the gaps are unchecked.", "properties": {"barrier for holes": {"bar": "missed, with too few cases, an error in a change of 0.43 eV, against a bar of 0.35 and 0.73 for predicting no change, and an error in a value of 0.58 eV, against a bar of 0.17", "least_change_taken_as_resolved": "0.75 eV"}}, "failed": {"barrier for electrons": "an error in a change of 0.83 eV, against a bar of 0.13 and 0.27 for predicting no change"}}, "warnings": "An alloy is one small ordered cell, the interfaces are undoped, and the atoms don't vibrate. Whether a layer could be grown, or would relax its strain, separate or take another structure, is untested. Each bulk layer keeps a centre of inversion, so a ferroelectric is calculated unpolarised. The superlattice's free planes can polarise. In five junctions with a titanate, barring their moves in the plane changed the r²SCAN line-up by up to 0.05 eV. Relaxed in the DFT code's r²SCAN, eleven alloys' lattice constants lay from 0.1% below to 0.8% above the interpolated ones, so an alloy's strains can be out by that much. Two B cations in equal amounts are in rock-salt order, whose gap may be far from a random alloy's. The layers share an AO plane at one interface and a BO₂ plane at the other, and the barriers are the mean of the two. Those planes leave no charge even where the cations' valences differ, so any electron gas is left out.", "definitions": "The barrier for electrons is the second layer's conduction edge less the first's, and that for holes is the first's valence edge less the second's. Of the four methods, the last is the result, and the only one that the check against measurements speaks of. The substrate only sets the lattice in the plane. Strain is positive under tension, against a lattice that in an alloy is interpolated linearly between calculated ones.", "barriers_from_the_first_layer_into_the_second_eV": {"r²SCAN": {"electrons": 0.291, "holes": 0.792}, "HSE06": {"electrons": 0.329, "holes": 1.074}, "dielectric-dependent hybrid": {"electrons": 0.45, "holes": 1.231}, "that hybrid with spin–orbit coupling": {"electrons": 0.605, "holes": 1.232}}, "calculated_alignment": "straddling (type I)", "layers": [{"material": "Sr₀.₅Pb₀.₅ZrO₃", "is_an_ordered_model_of_an_alloy": true, "strains_along_the_cell_vectors_in_the_plane_percent": [-1.2, -1.2], "principal_strains_in_the_plane_percent": [-1.2, -1.2], "strain_along_the_growth_percent": 1.01, "mean_bonds_A": {"Zr–O": 2.096}, "mean_B_O_B_angles_degrees": {"in the plane": 154.9, "across the plane": 158.8}, "electronic_permittivity_r2scan": 5.04, "share_of_exact_exchange": 0.199, "orbitals_of_the_edges_r2scan": {"valence": {"O 2p": 0.757, "Pb 6s": 0.235}, "conduction": {"O 2s": 0.006, "O 2p": 0.016, "Zr 4d": 0.933, "Pb 6p": 0.044}}, "gap_eV": {"r²SCAN": 3.319, "HSE06": 4.057, "dielectric-dependent hybrid": 4.378, "that hybrid with spin–orbit coupling": 4.213}, "structure_before_relaxing_A": {"symbols": ["O", "O", "O", "O", "O", "O", "O", "O", "O", "O", "O", "O", "Zr", "Zr", "Zr", "Zr", "Sr", "Pb", "Sr", "Pb"], "cell": [[5.759, 0.0, 0.0], [0.0, 5.759, 0.0], [0.0, 0.0, 8.30297]], "positions": [[1.295775, 1.583725, -0.207586], [4.175275, 1.295775, 0.207586], [1.583725, 4.463225, -0.207586], [4.463225, 4.175275, 0.207586], [0.287934, 0.0, 2.075743], [2.591566, 2.8795, 2.075743], [1.295775, 1.583725, 4.359071], [4.175275, 1.295775, 3.9439], [1.583725, 4.463225, 4.359071], [4.463225, 4.175275, 3.9439], [-0.287934, 0.0, 6.227228], [3.167434, 2.8795, 6.227228], [0.0, 0.0, 0.0], [2.8795, 2.8795, 0.0], [0.0, 0.0, 4.151485], [2.8795, 2.8795, 4.151485], [2.8795, 0.0, 2.075743], [0.0, 2.8795, 2.075743], [2.8795, 0.0, 6.227228], [0.0, 2.8795, 6.227228]]}, "structure_after_relaxing_A": {"symbols": ["O", "O", "O", "O", "O", "O", "O", "O", "O", "O", "O", "O", "Zr", "Zr", "Zr", "Zr", "Sr", "Pb", "Sr", "Pb"], "cell": [[5.759, 0.0, 0.0], [0.0, 5.759, 0.0], [0.0, 0.0, 8.325985]], "positions": [[1.219706, 1.661471, 7.988826], [4.051767, 1.175196, 0.239207], [1.707233, 4.583804, 8.086777], [4.539294, 4.097529, 0.337159], [0.379207, 0.089945, 2.081496], [2.493596, 2.930205, 2.081496], [1.219706, 1.661471, 4.500151], [4.051767, 1.175196, 3.923785], [1.707233, 4.583804, 4.4022], [4.539294, 4.097529, 3.825834], [5.379793, -0.089945, 6.244488], [3.265404, 2.828795, 6.244488], [0.0, 0.0, 0.0], [2.8795, 2.8795, 0.0], [0.0, 0.0, 4.162992], [2.8795, 2.8795, 4.162992], [2.907687, -0.153689, 2.081496], [-0.011038, 2.776217, 2.081496], [2.851313, 0.153689, 6.244488], [0.011038, 2.982783, 6.244488]]}}, {"material": "CaZrO₃", "is_an_ordered_model_of_an_alloy": false, "strains_along_the_cell_vectors_in_the_plane_percent": [1.55, 1.55], "principal_strains_in_the_plane_percent": [1.55, 1.55], "strain_along_the_growth_percent": -0.91, "mean_bonds_A": {"Zr–O": 2.111}, "mean_B_O_B_angles_degrees": {"in the plane": 147.7, "across the plane": 143.1}, "electronic_permittivity_r2scan": 4.27, "share_of_exact_exchange": 0.234, "orbitals_of_the_edges_r2scan": {"valence": {"O 2p": 0.991, "Zr 4p": 0.009}, "conduction": {"O 2p": 0.028, "Zr 4d": 0.972}}, "gap_eV": {"r²SCAN": 4.402, "HSE06": 5.461, "dielectric-dependent hybrid": 6.059, "that hybrid with spin–orbit coupling": 6.05}, "structure_before_relaxing_A": {"symbols": ["O", "O", "O", "O", "O", "O", "O", "O", "O", "O", "O", "O", "Zr", "Zr", "Zr", "Zr", "Ca", "Ca", "Ca", "Ca"], "cell": [[5.759, 0.0, 0.0], [0.0, 5.759, 0.0], [0.0, 0.0, 7.946244]], "positions": [[1.295775, 1.583725, -0.198656], [4.175275, 1.295775, 0.198656], [1.583725, 4.463225, -0.198656], [4.463225, 4.175275, 0.198656], [0.28795, 0.0, 1.986561], [2.59155, 2.8795, 1.986561], [1.295775, 1.583725, 4.171778], [4.175275, 1.295775, 3.774466], [1.583725, 4.463225, 4.171778], [4.463225, 4.175275, 3.774466], [-0.28795, 0.0, 5.959683], [3.16745, 2.8795, 5.959683], [0.0, 0.0, 0.0], [2.8795, 2.8795, 0.0], [0.0, 0.0, 3.973122], [2.8795, 2.8795, 3.973122], [2.8795, 0.0, 1.986561], [0.0, 2.8795, 1.986561], [2.8795, 0.0, 5.959683], [0.0, 2.8795, 5.959683]]}, "structure_after_relaxing_A": {"symbols": ["O", "O", "O", "O", "O", "O", "O", "O", "O", "O", "O", "O", "Zr", "Zr", "Zr", "Zr", "Ca", "Ca", "Ca", "Ca"], "cell": [[5.759, 0.0, 0.0], [0.0, 5.759, 0.0], [0.0, 0.0, 7.947056]], "positions": [[1.165243, 1.714645, 7.503439], [4.044743, 1.164855, 0.443617], [1.714257, 4.594145, 7.503439], [4.593757, 4.044355, 0.443617], [0.618841, 0.235412, 1.986764], [2.260659, 3.114912, 1.986764], [1.165243, 1.714645, 4.417145], [4.044743, 1.164855, 3.529911], [1.714257, 4.594145, 4.417145], [4.593757, 4.044355, 3.529911], [5.140159, -0.235412, 5.960292], [3.498341, 2.644088, 5.960292], [0.0, 0.0, 0.0], [2.8795, 2.8795, 0.0], [0.0, 0.0, 3.973528], [2.8795, 2.8795, 3.973528], [2.940098, -0.259065, 1.986764], [-0.060598, 2.620435, 1.986764], [2.818902, 0.259065, 5.960292], [0.060598, 3.138565, 5.960292]]}}], "superlattice": {"thicknesses_A": {"CaZrO₃": 21.9, "Sr₀.₅Pb₀.₅ZrO₃": 27.1}, "atoms_held": [1, 3, 6, 8, 11, 14, 17, 20, 23, 26, 29, 31, 34, 36, 39, 42, 45, 48, 51, 53, 56, 59, 63, 66, 70, 73, 76, 79, 82, 85, 89, 92, 95, 98, 102, 105, 108, 111, 115, 118], "structure_before_relaxing_A": {"symbols": ["O", "O", "O", "O", "O", "O", "O", "O", "O", "O", "O", "O", "O", "O", "O", "O", "O", "O", "O", "O", "O", "O", "O", "O", "O", "O", "O", "O", "O", "O", "O", "O", "O", "Zr", "Zr", "Zr", "Zr", "Zr", "Zr", "Zr", "Zr", "Zr", "Zr", "Zr", "Ca", "Ca", "Ca", "Ca", "Ca", "Ca", "Ca", "Ca", "Ca", "Ca", "Ca", "O", "O", "O", "O", "O", "O", "O", "O", "O", "O", "O", "O", "O", "O", "O", "O", "O", "O", "O", "O", "O", "O", "O", "O", "O", "O", "O", "O", "O", "O", "O", "O", "O", "O", "O", "O", "O", "O", "O", "Zr", "Zr", "Zr", "Zr", "Zr", "Zr", "Zr", "Zr", "Zr", "Zr", "Zr", "Zr", "Zr", "Sr", "Sr", "Sr", "Pb", "Pb", "Pb", "Sr", "Sr", "Sr", "Sr", "Pb", "Pb", "Pb"], "cell": [[5.759, 0.0, 0.0], [0.0, 5.759, 0.0], [0.0, 0.0, 48.913855]], "positions": [[1.165243, 1.714645, 48.470238], [1.165243, 1.714645, 7.503439], [1.165243, 1.714645, 15.450495], [4.044743, 1.164855, 8.390673], [4.044743, 1.164855, 16.337729], [1.714257, 4.594145, 48.470238], [1.714257, 4.594145, 7.503439], [1.714257, 4.594145, 15.450495], [4.593757, 4.044355, 8.390673], [4.593757, 4.044355, 16.337729], [0.618841, 0.235412, 1.986764], [0.618841, 0.235412, 9.93382], [0.618841, 0.235412, 17.880876], [2.260659, 3.114912, 1.986764], [2.260659, 3.114912, 9.93382], [2.260659, 3.114912, 17.880876], [1.165243, 1.714645, 4.417145], [1.165243, 1.714645, 12.364201], [1.165243, 1.714645, 20.311257], [4.044743, 1.164855, 3.529911], [4.044743, 1.164855, 11.476967], [4.044743, 1.164855, 19.424023], [1.714257, 4.594145, 4.417145], [1.714257, 4.594145, 12.364201], [1.714257, 4.594145, 20.311257], [4.593757, 4.044355, 3.529911], [4.593757, 4.044355, 11.476967], [4.593757, 4.044355, 19.424023], [5.140159, 5.523588, 5.960292], [5.140159, 5.523588, 13.907348], [3.498341, 2.644088, 5.960292], [3.498341, 2.644088, 13.907348], [3.498341, 2.644088, 21.854404], [0.0, 0.0, 0.0], [0.0, 0.0, 7.947056], [0.0, 0.0, 15.894112], [2.8795, 2.8795, 7.947056], [2.8795, 2.8795, 15.894112], [0.0, 0.0, 3.973528], [0.0, 0.0, 11.920584], [0.0, 0.0, 19.86764], [2.8795, 2.8795, 3.973528], [2.8795, 2.8795, 11.920584], [2.8795, 2.8795, 19.86764], [2.940098, 5.499935, 1.986764], [2.940098, 5.499935, 9.93382], [2.940098, 5.499935, 17.880876], [5.698402, 2.620435, 1.986764], [5.698402, 2.620435, 9.93382], [5.698402, 2.620435, 17.880876], [2.818902, 0.259065, 5.960292], [2.818902, 0.259065, 13.907348], [0.060598, 3.138565, 5.960292], [0.060598, 3.138565, 13.907348], [0.060598, 3.138565, 21.854404], [1.219706, 1.661471, 23.598742], [1.219706, 1.661471, 31.924727], [1.219706, 1.661471, 40.250712], [4.051767, 1.175196, 24.175108], [4.051767, 1.175196, 32.501093], [4.051767, 1.175196, 40.827078], [4.051767, 1.175196, 0.239207], [1.707233, 4.583804, 23.696693], [1.707233, 4.583804, 32.022678], [1.707233, 4.583804, 40.348663], [4.539294, 4.097529, 24.27306], [4.539294, 4.097529, 32.599045], [4.539294, 4.097529, 40.92503], [4.539294, 4.097529, 0.337159], [0.379207, 0.089945, 26.017397], [0.379207, 0.089945, 34.343382], [0.379207, 0.089945, 42.669367], [2.493596, 2.930205, 26.017397], [2.493596, 2.930205, 34.343382], [2.493596, 2.930205, 42.669367], [1.219706, 1.661471, 28.436052], [1.219706, 1.661471, 36.762037], [1.219706, 1.661471, 45.088022], [4.051767, 1.175196, 27.859686], [4.051767, 1.175196, 36.185671], [4.051767, 1.175196, 44.511656], [1.707233, 4.583804, 28.338101], [1.707233, 4.583804, 36.664086], [1.707233, 4.583804, 44.990071], [4.539294, 4.097529, 27.761735], [4.539294, 4.097529, 36.08772], [4.539294, 4.097529, 44.413705], [5.379793, 5.669055, 21.854404], [5.379793, 5.669055, 30.180389], [5.379793, 5.669055, 38.506374], [5.379793, 5.669055, 46.832359], [3.265404, 2.828795, 30.180389], [3.265404, 2.828795, 38.506374], [3.265404, 2.828795, 46.832359], [0.0, 0.0, 23.935901], [0.0, 0.0, 32.261886], [0.0, 0.0, 40.587871], [2.8795, 2.8795, 23.935901], [2.8795, 2.8795, 32.261886], [2.8795, 2.8795, 40.587871], [2.8795, 2.8795, 0.0], [0.0, 0.0, 28.098893], [0.0, 0.0, 36.424878], [0.0, 0.0, 44.750863], [2.8795, 2.8795, 28.098893], [2.8795, 2.8795, 36.424878], [2.8795, 2.8795, 44.750863], [2.907687, 5.605311, 26.017397], [2.907687, 5.605311, 34.343382], [2.907687, 5.605311, 42.669367], [5.747962, 2.776217, 26.017397], [5.747962, 2.776217, 34.343382], [5.747962, 2.776217, 42.669367], [2.851313, 0.153689, 21.854404], [2.851313, 0.153689, 30.180389], [2.851313, 0.153689, 38.506374], [2.851313, 0.153689, 46.832359], [0.011038, 2.982783, 30.180389], [0.011038, 2.982783, 38.506374], [0.011038, 2.982783, 46.832359]]}, "structure_after_relaxing_A": {"symbols": ["O", "O", "O", "O", "O", "O", "O", "O", "O", "O", "O", "O", "O", "O", "O", "O", "O", "O", "O", "O", "O", "O", "O", "O", "O", "O", "O", "O", "O", "O", "O", "O", "O", "Zr", "Zr", "Zr", "Zr", "Zr", "Zr", "Zr", "Zr", "Zr", "Zr", "Zr", "Ca", "Ca", "Ca", "Ca", "Ca", "Ca", "Ca", "Ca", "Ca", "Ca", "Ca", "O", "O", "O", "O", "O", "O", "O", "O", "O", "O", "O", "O", "O", "O", "O", "O", "O", "O", "O", "O", "O", "O", "O", "O", "O", "O", "O", "O", "O", "O", "O", "O", "O", "O", "O", "O", "O", "O", "O", "Zr", "Zr", "Zr", "Zr", "Zr", "Zr", "Zr", "Zr", "Zr", "Zr", "Zr", "Zr", "Zr", "Sr", "Sr", "Sr", "Pb", "Pb", "Pb", "Sr", "Sr", "Sr", "Sr", "Pb", "Pb", "Pb"], "cell": [[5.759, 0.0, 0.0], [0.0, 5.759, 0.0], [0.0, 0.0, 48.913855]], "positions": [[1.181762, 1.718879, 48.577757], [1.165243, 1.714645, 7.503439], [1.167779, 1.712395, 15.44136], [4.044743, 1.164855, 8.390673], [4.043512, 1.165246, 16.346111], [1.764868, 4.640741, 48.60814], [1.714257, 4.594145, 7.503439], [1.714376, 4.596286, 15.460091], [4.593757, 4.044355, 8.390673], [4.59358, 4.046639, 16.344692], [0.601296, 0.238904, 1.98779], [0.618841, 0.235412, 9.93382], [0.611924, 0.253661, 17.885507], [2.275289, 3.100963, 1.993789], [2.260659, 3.114912, 9.93382], [2.25851, 3.098739, 17.877155], [1.170545, 1.704572, 4.417164], [1.165243, 1.714645, 12.364201], [1.126734, 1.734923, 20.319491], [4.0403, 1.15364, 3.520019], [4.044743, 1.164855, 11.476967], [4.016658, 1.161193, 19.471764], [1.713075, 4.58602, 4.416611], [1.714257, 4.594145, 12.364201], [1.652694, 4.553882, 20.248], [4.607997, 4.027013, 3.529811], [4.593757, 4.044355, 11.476967], [4.540802, 4.077506, 19.431592], [5.136278, 5.521835, 5.959973], [5.140159, 5.523588, 13.907348], [3.503004, 2.639194, 5.961407], [3.498341, 2.644088, 13.907348], [3.444427, 2.793208, 21.892702], [0.025099, -0.049595, 0.001855], [0.0, 0.0, 7.947056], [-0.00092, 0.006626, 15.8957], [2.8795, 2.8795, 7.947056], [2.879617, 2.877575, 15.894067], [-0.006283, -0.006048, 3.975248], [0.0, 0.0, 11.920584], [-0.003104, 0.004362, 19.868019], [2.887127, 2.878833, 3.977555], [2.8795, 2.8795, 11.920584], [2.85325, 2.87137, 19.869259], [2.923975, 5.512071, 1.95185], [2.940098, 5.499935, 9.93382], [2.93646, 5.490059, 17.885863], [5.711311, 2.599422, 1.974633], [5.698402, 2.620435, 9.93382], [5.694036, 2.641142, 17.90337], [2.81325, 0.258811, 5.955776], [2.818902, 0.259065, 13.907348], [0.0649, 3.13555, 5.954706], [0.060598, 3.138565, 13.907348], [0.047969, 3.155853, 21.915094], [1.17039, 1.696811, 23.489484], [1.219706, 1.661471, 31.924727], [1.214824, 1.669689, 40.257953], [3.997373, 1.139014, 24.204359], [4.051767, 1.175196, 32.501093], [4.055736, 1.181585, 40.8283], [4.079278, 1.202289, 0.384694], [1.631327, 4.526236, 23.620566], [1.707233, 4.583804, 32.022678], [1.710251, 4.590903, 40.351067], [4.532882, 4.087838, 24.266815], [4.539294, 4.097529, 32.599045], [4.537535, 4.103755, 40.925969], [4.574695, 4.081161, 0.437247], [0.390004, -0.002307, 26.007843], [0.379207, 0.089945, 34.343382], [0.384262, 0.12188, 42.67057], [2.503257, 2.948614, 26.009181], [2.493596, 2.930205, 34.343382], [2.485841, 2.92988, 42.668476], [1.240944, 1.639404, 28.442695], [1.219706, 1.661471, 36.762037], [1.229103, 1.663373, 45.079228], [4.054643, 1.17146, 27.862547], [4.051767, 1.175196, 36.185671], [4.071506, 1.204524, 44.484943], [1.695822, 4.566431, 28.348906], [1.707233, 4.583804, 36.664086], [1.703604, 4.59041, 44.988907], [4.536016, 4.101007, 27.758319], [4.539294, 4.097529, 36.08772], [4.51237, 4.135535, 44.406766], [5.295369, 5.526585, 21.902233], [5.379186, 5.646434, 30.177739], [5.379793, 5.669055, 38.506374], [5.369219, 5.804449, 46.8396], [3.272922, 2.835326, 30.179579], [3.265404, 2.828795, 38.506374], [3.258827, 2.793923, 46.838248], [-0.016672, 0.056184, 23.931709], [0.0, 0.0, 32.261886], [0.000893, -0.003615, 40.58679], [2.875851, 2.880259, 23.913246], [2.8795, 2.8795, 32.261886], [2.881765, 2.88298, 40.589559], [2.878884, 2.879484, 0.016401], [0.003697, 0.02252, 28.095354], [0.0, 0.0, 36.424878], [-0.000723, -0.016247, 44.752164], [2.874346, 2.876765, 28.094715], [2.8795, 2.8795, 36.424878], [2.890408, 2.887706, 44.750043], [2.911514, 5.594445, 26.043145], [2.907687, 5.605311, 34.343382], [2.911098, 5.610741, 42.66609], [5.72853, 2.913166, 26.000207], [5.747962, 2.776217, 34.343382], [5.757647, 2.739469, 42.664852], [2.837763, 0.185411, 21.91648], [2.849953, 0.152845, 30.181076], [2.851313, 0.153689, 38.506374], [2.854676, 0.16897, 46.797918], [0.007032, 3.010031, 30.181454], [0.011038, 2.982783, 38.506374], [0.040416, 2.855118, 46.828411]]}}, "run_times": ["r²SCAN relaxation of a strained layer in the DFT code, 4 runs (20 atoms): 47 to 99 s each on 16 vCPUs (AMD EPYC, Intel Xeon).", "r²SCAN bands and permittivity of a strained layer in the DFT code, 2 runs (20 atoms): 110 to 277 s each on 16 vCPUs (Intel Xeon).", "r²SCAN, HSE06, dielectric-dependent hybrid and spin–orbit levels of a strained layer in the DFT code, 2 runs (20 atoms): 150 to 171 s each on 16 vCPUs (AMD EPYC, Intel Xeon).", "r²SCAN relaxation of the superlattice (120 atoms): 303 s on 16 vCPUs (Intel Xeon)."]}